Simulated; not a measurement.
{"formula": "PtGeO4", "space_group": "C2/m", "property": "lattice thermal conductivity", "of": {"temperature_K": 300}, "method": {"name": "the phonons' Boltzmann equation with three-phonon, four-phonon and isotope scattering, and wave-like tunnelling between branches, on forces from r²SCAN+rVV10", "program": "The DFT code, phono3py 4.13 and FourPhonon 1.3, with our own scripts for the force constants", "known_error": "In our test of r²SCAN+rVV10 near 300 K on 14 crystals of layers or chains, and none of molecules, it was typically a factor of 1.4 from the measured value, and mostly too high."}, "notes": ["The conductivity is a mean over directions, for the perfect lattice as it is at 0 K, whether or not that survives to this temperature.", "The force constants were fitted to the forces in 244 randomly displaced supercells, with Born charges found by perturbation theory with r²SCAN.", "Across weak bonds the value is the least sure: in three layered crystals, other random supercells moved it by 11 to 24%, and the ratio of the best direction to the worst by up to 37%.", "The strongest bonds set the cubic forces' share, which says little of a loosely held atom.", "The carriers' medians are weighted by the heat that each mode carries, and that of the free path needn't be the product of the other two. These medians follow whichever modes still carry the heat, so more scattering can raise them.", "The carriers' speed along a direction is only its part that way, and the figures that name no direction are of the mean.", "Branches are counted from the lowest at each wavevector.", "The phonons' mesh has 2,090 wavevectors, and a listed mode's share of the heat is that of all its equivalent wavevectors together. The modes nearest Γ also stand for the longer waves that the mesh misses, so their shares, and those of the lowest frequencies, depend on the mesh.", "The grains' walls are taken to scatter every phonon. The values by axis within one grain include tunnelling.", "The crystal is taken as perfectly ordered, and any mixing of its elements on one kind of site, as in a solid solution, would usually lower the conductivity, and greatly if their masses differ widely.", "Wavevectors q are in the reciprocal axes of the conventional cell.", "The values leave out spin–orbit coupling.", "The remaining notes are on the crystal's structure and ground state.", "In our tests on compounds of Rh, Ir, Pd, Pt or Au with oxygen or a halogen, the gap in r²SCAN+rVV10 was typically 30 to 50% narrower than HSE06's, which may itself be too wide."], "structure": {"cell": {"a": 10.161, "b": 2.978, "c": 5.186, "beta": 121.25}, "sites": [["Pt", "2a", 0, 0, 0], ["Ge", "2d", 0, 0.5, 0.5], ["O", "4i", 0.1098, 0, 0.4546], ["O", "4i", 0.3899, 0, 0.0705]], "relaxed_in": "r²SCAN+rVV10", "starting_structure": "a calculated one from the Alexandria database"}, "values": {"conductivity_W_per_m_K": 60, "conductivity_by_axis_W_per_m_K": {"a": 23, "b": 100, "c": 75}, "principal_conductivities_W_per_m_K": [3.3, 75, 100], "isotopically_pure_conductivity_W_per_m_K": 61, "conductivity_in_100_nm_grains_W_per_m_K": 25, "conductivity_by_axis_within_one_100_nm_grain_W_per_m_K": {"a": 8.8, "b": 45, "c": 29}, "frequency_below_which_heat_is_carried_in_100_nm_grains_cm-1": {"50%": 113, "90%": 236}, "percent_of_heat_by_the_lowest_three_branches_in_100_nm_grains": 75, "lattice_thermal_diffusivity_mm2_per_s": 23, "isochoric_heat_capacity_MJ_per_m3_K": 2.57, "heat_carriers": {"median_free_path_nm": 120, "median_speed_km_per_s": 4.1, "median_lifetime_ps": 30, "percent_of_heat_capacity_that_carries_half_the_heat": 2.9}, "heat_carriers_along_the_best_direction": {"median_speed_km_per_s": 3.4, "median_lifetime_ps": 27, "percent_of_heat_capacity_that_carries_half_the_heat": 2.8}, "heat_carriers_along_the_worst_direction": {"median_speed_km_per_s": 1.3, "median_lifetime_ps": 63, "percent_of_heat_capacity_that_carries_half_the_heat": 0.26}, "frequency_below_which_heat_is_carried_cm-1": {"50%": 83, "90%": 196}, "percent_of_heat_by_frequency_cm-1": {"0 to 50": 25, "50 to 75": 19, "75 to 100": 19, "100 to 125": 11, "125 to 150": 8, "150 to 175": 5, "175 to 200": 4, "200 to 225": 4, "225 to 250": 2, "over 250": 4}, "percent_of_heat_by_branch": {"1": 25, "2": 25, "3": 37, "4": 8, "5": 3, "6": 1, "7 to 18": 2}, "modes_that_carry_the_most_heat": [{"branch": 3, "at": "q = (2/11, 0, −1/11)", "equivalent_wavevectors": 2, "frequency_cm-1": 43, "speed_km_per_s": 7.3, "lifetime_ps": 240, "percent_of_heat": 2.7}, {"branch": 3, "at": "q = (1/5, 1/19, 0)", "equivalent_wavevectors": 4, "frequency_cm-1": 43, "speed_km_per_s": 6.7, "lifetime_ps": 130, "percent_of_heat": 2.2}, {"branch": 3, "at": "q = (1/55, 0, 1/11)", "equivalent_wavevectors": 2, "frequency_cm-1": 45, "speed_km_per_s": 7.3, "lifetime_ps": 160, "percent_of_heat": 1.9}, {"branch": 3, "at": "q = (0, 1/19, 0)", "equivalent_wavevectors": 2, "frequency_cm-1": 42, "speed_km_per_s": 7.0, "lifetime_ps": 200, "percent_of_heat": 1.9}, {"branch": 2, "at": "q = (2/11, 1/19, −1/11)", "equivalent_wavevectors": 4, "frequency_cm-1": 37, "speed_km_per_s": 4.4, "lifetime_ps": 210, "percent_of_heat": 1.5}, {"branch": 3, "at": "q = (1/55, 1/19, 1/11)", "equivalent_wavevectors": 4, "frequency_cm-1": 60, "speed_km_per_s": 7.0, "lifetime_ps": 67, "percent_of_heat": 1.2}, {"branch": 2, "at": "q = (1/55, 1/19, 1/11)", "equivalent_wavevectors": 4, "frequency_cm-1": 38, "speed_km_per_s": 4.4, "lifetime_ps": 160, "percent_of_heat": 1.1}, {"branch": 3, "at": "q = (2/11, 1/19, −1/11)", "equivalent_wavevectors": 4, "frequency_cm-1": 60, "speed_km_per_s": 7.0, "lifetime_ps": 59, "percent_of_heat": 1.0}], "heat_capacity_weighted_anharmonic_linewidth_percent_of_frequency": 0.76, "cubic_forces_at_classical_thermal_displacements_percent_of_harmonic": 11, "four_phonon_percent_of_heat_carrying_phonons_scattering": 3, "tunnelling_percent_of_conductivity": 0}, "ground_state": {"method": "r²SCAN+rVV10", "program": "dft", "energy_above_hull_meV_per_atom": 119, "magnetic_order": "none"}, "notes_on_the_results": {"notes": ["The direction of the lowest principal value lies along the normal to b and c.", "The conductivity would be 4% higher without four-phonon scattering, and 15% lower in the relaxation-time approximation.", "Our own correction for the longest sound waves, which phono3py's mesh samples poorly, gives 8% of the conductivity.", "By the fitted force constants, the lowest optical mode at Γ is 171 cm⁻¹, with 58% of its kinetic energy on Ge, 30% on Pt and 12% on O; and the lowest mode of the waves that double the cell, at the zone-boundary point q = (1, 0, 0), is 33 cm⁻¹, moving the atoms mostly along b, with 59% of its kinetic energy on Pt, 23% on Ge and 18% on O. Under 40 cm⁻¹ the fit can be off by tens of cm⁻¹, and can hide a weak instability. A mode can be low because its atoms are heavy, so these shares needn't show which atom is held most loosely.", "A separate calculation of its harmonic spectrum, by frozen waves, found no imaginary mode at its own wavevectors."]}, "run_times": {"this_property": ["Drawing of randomly displaced supercells: 1 s on 4 vCPUs (AMD EPYC).", "r²SCAN+rVV10 single point, 246 runs: from 5 s (18 atoms, 12 k-points) to 16 s (30 atoms, 12 k-points) on 4 vCPUs (AMD EPYC), summing to 42 min.", "r²SCAN+rVV10 single point, 2 runs (30 atoms, 24 k-points): 8 to 9 s each on 16 vCPUs (AMD EPYC).", "r²SCAN DFPT permittivity and Born charges with their ground state (6 atoms, 225 k-points, further k-points of its own for the field's response): 11 s on 16 vCPUs (AMD EPYC).", "phono3py and FourPhonon, phonon Boltzmann transport with three-phonon scattering and randomly sampled four-phonon processes, after a fit of force constants to given forces (6 atoms, 2,090 three-phonon q-points): 9.0 min on 16 vCPUs (AMD EPYC).", "Together these used 5.3 vCPU-hours."]}}